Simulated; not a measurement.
{"formula": "NpV2PoO8", "space_group": "Cm", "property": "relaxed structure and formation energy", "method": {"name": "r²SCAN+U (U = 1 eV on Np and 1 eV on V)", "program": "dft", "known_error": "On 18 oxides and halides of Np and Pu in our tests, each left out of the fit of its elements' energies, it missed measured formation enthalpies by 0.04 eV per atom on average, but, partly against estimated enthalpies, it put some halides 0.05 to 0.27 too low."}, "notes": ["One compound that might be among its lowest competing phases, V₂Po₄O₉ (structure by analogy, space group Pnma, with 120 atoms in its primitive cell), went uncalculated, so the energy above the hull may be too low.", "DFT took every step of the relaxation. No distortion of lower symmetry was looked for, except any that an order of spins or orbitals brings, so the crystal may be unstable against one.", "The hull is built from a list of measured and predicted phases of these elements, in the same method. Most of those were relaxed by a learned potential and then loosely by DFT, which in a few left the potential's cell as it was.", "The energies of the metals with a U, and of O₂, F₂ and Cl₂, each have a shift that is fitted to measured formation enthalpies.", "The density takes Po's mass number as 209.", "A label such as V1 counts that element's sites, in the structure's order.", "The crystal's structure is within 0.1 Å of space group Imm2.", "Nearly all the compounds of Po from which the hull is built are copies of like elements' compounds, so a missing competing phase is likelier than usual.", "The moments on neptunium are the spins alone, without the orbital moment, which opposes the spin and is usually as large or larger. The real moments on neptunium, and their order, may be quite different, or they may vanish.", "Its two gaps alone don't show whether spin–orbit coupling has inverted the bands.", "The formation energy isn't corrected for spin–orbit coupling.", "Without spin–orbit coupling, the gap in r²SCAN+U of a compound of Pb, Bi or Po can be far wider than the real one, as it is in PbTe and Bi₂Te₃.", "With spin–orbit coupling a gap in r²SCAN+U is usually too narrow, unless the bands are inverted, so it needn't be nearer the real one than the gap without.", "r²SCAN+U can choose the wrong magnetic order, or give one to a crystal that really has none.", "With a U, an order of the d orbitals can distort a crystal far more than it really does."], "caution": "Some of these results are doubtful; see the notes after them.", "structure": {"cell": {"a": 9.749, "b": 7.282, "c": 6.521, "beta": 131.98}, "sites": [["Np", "2a", 0, 0, 0], ["V", "2a", 0.0055, 0, 0.5073], ["V", "2a", 0.5015, 0, 0.268], ["Po", "2a", 0.5016, 0, 0.7909], ["O", "2a", 0.191, 0, 0.5191], ["O", "2a", 0.311, 0, 0.2296], ["O", "2a", 0.692, 0, 0.6133], ["O", "2a", 0.8199, 0, 0.1508], ["O", "4b", 0.0023, 0.3275, 0.0521], ["O", "4b", 0.0046, 0.1807, 0.6718]], "relaxed_in": "r²SCAN+U (U = 1 eV on Np and 1 eV on V)", "before_relaxation": {"source": "a calculated one, made by putting other elements into a structure from the Materials Project or the Crystallography Open Database, with its cell estimated from like compounds, by learned potentials and a fit to DFT's volumes", "space_group": "I-4m2", "cell": {"a": 7.169, "c": 6.538}, "sites": [["Np", "2a", 0, 0, 0], ["V", "2b", 0, 0, 0.5], ["V", "2c", 0, 0.5, 0.25], ["Po", "2d", 0, 0.5, 0.75], ["O", "8i", 0.1719, 0, 0.319], ["O", "8i", 0.3104, 0, 0.9079]]}}, "values": {"formation_energy_eV_per_atom": -2.378, "energy_above_hull_meV_per_atom": 83, "band_gap_eV": 0.54, "gap_is_direct": true, "least_direct_gap_eV": 0.54, "density_g_per_cm3": 6.52, "volume_Å3_per_atom": 14.34, "magnetic_order": "ferromagnetic", "kind_of_order_is_decided_in_this_method": true, "net_moment_μB_per_formula_unit": 5.0, "band_gap_with_spin_orbit_eV": 0.26, "dimensions_of_bonding": 3, "is_polar": true, "nearest_neighbours_Å": {"V–O": 1.7, "Po–O": 2.11, "Np–O": 2.29}, "neighbours": {"Np": "8 O at 2.29 to 2.55 Å", "V1": "4 O (2 at 1.70, 1 at 1.75 and 1 at 1.76 Å) [VO₄ tetrahedron, angles 100 to 114°]", "V2": "4 O (1 at 1.70, 1 at 1.71 and 2 at 1.89 Å) [VO₄, with angles of 83, 108 and 116°]", "Po": "8 O (6 at 2.11 to 2.46 and 2 at 2.77 to 2.78 Å) [distorted PoO₈ triangular dodecahedron]", "O1, O4 and O5": "1 V at 1.75 to 1.89 Å, 1 Po at 2.11 to 2.32 Å and 1 Np at 2.41 to 2.55 Å", "O2 and O3": "1 V at 1.70 to 1.71 Å, 1 Np at 2.29 to 2.32 Å and 1 Po at 2.77 to 2.78 Å", "O6": "1 V at 1.70 Å, 1 Po at 2.46 Å and 1 Np at 2.54 Å"}, "shortest_distances_of_other_pairs_Å": {"V–Po": 3.11, "Np–V": 3.25, "Np–Po": 3.89, "V–V": 3.95}, "lowest_mixture_of_other_formulas": [{"formula": "VPoO4", "space_group": "P2_1/c", "share_of_atoms": 0.5, "formation_energy_eV_per_atom": -1.858, "structure_is_by_analogy": true}, {"formula": "NpO2", "space_group": "Fm-3m", "share_of_atoms": 0.25, "formation_energy_eV_per_atom": -3.662, "structure_is_from": "the Materials Project"}, {"formula": "VO2", "space_group": "P2_1/c", "share_of_atoms": 0.25, "formation_energy_eV_per_atom": -2.465, "structure_is_from": "our own calculations"}], "energy_above_that_mixture_meV_per_atom": 83}, "notes_on_the_results": {"notes": ["The values with spin–orbit coupling rest on a further run, with no atom moved and the spins started along c. All the others leave it out. Spin–orbit coupling is strong in Po, and we haven't tested its effect on these compounds' formation energies. In those of the next element, At, that was about 0.2 eV for each At atom.", "The crystal's relaxation began in space group I-4m2 with 12 atoms in the primitive cell, and didn't keep that symmetry.", "Through its 8 O, Np shares edges with 2 V and 4 Po, and corners with 4 V. Through its 4 O, V1 shares edges with 2 Np, and corners with 4 Po. Through its 4 O, V2 shares edges with 2 Po, and corners with 4 Np. Through its 8 O, Po shares edges with 4 Np and 2 V, and corners with 4 V.", "The formation energy is relative to Np's fitted energy, V's fitted energy, simple cubic Po and O₂'s fitted energy.", "No other structure of this formula was found to lie lower.", "Polonium and neptunium have no stable isotopes, so this crystal is radioactive.", "Occupations of the f and d shells' natural orbitals, out of 1 for each spin, with U = 1 eV on Np and 1 eV on V: Np, majority 0.98, 0.97, 0.95, 0.87, 0.05, 0.03 × 2 and minority 0.05, 0.04, 0.03, 0.02 × 3, 0.01; V1, majority 0.37, 0.36, 0.34 × 2, 0.32 and minority 0.35, 0.33, 0.32, 0.27, 0.26; V2, majority 0.95, 0.34, 0.33, 0.30, 0.27 and minority 0.29, 0.26, 0.24, 0.19, 0.11. These 5f orbitals are found without spin–orbit coupling, which would mix them, so the real states are combinations of them.", "The electrons with a U may settle in several states, and this is the lowest that a search found in this cell. The orbitals with a U have less symmetry than the starting structure, and the atoms were free to follow.", "The band gap is direct, at Γ. Both edges of the gap belong to the majority spin. The conduction bands are as low at a point near k = (0.01, 0.47, −0.5), to within 0.01 eV. Here k is in the reciprocal axes of the conventional cell."]}, "run_times": {"relaxation_and_ground_state": ["r²SCAN+U single point, 9 runs (12 atoms, spin-polarised): from 30 s (3×3×3 k-mesh, light settings) to 2.3 min (60 k-points) on 4 vCPUs (Intel Xeon), summing to 13 min.", "r²SCAN+U single point, 12 runs (spin-polarised): from 27 s (24 atoms, 32 k-points, light settings) to 1.9 min (48 atoms, 16 k-points, light settings) on 16 vCPUs, summing to 9.7 min.", "r²SCAN+U search for the lowest filling of the orbitals, 3 runs (12 atoms, spin-polarised, light settings): from 34 s (16 k-points) to 6.8 min (3×3×3 k-mesh) on 4 vCPUs (Intel Xeon), summing to 11 min.", "r²SCAN+U relaxation, 5 runs (spin-polarised): from 1.9 min (12 atoms, 5×5×5 k-mesh, 2 steps) to 10 min (12 atoms, 6×6×6 k-mesh, 27 steps) on 16 vCPUs, summing to 22 min.", "r²SCAN+U relaxation, stopped by an error (12 atoms, 96 k-points, spin-polarised, 30 steps): 14 min on 16 vCPUs (AMD EPYC).", "r²SCAN+U single point with band energies, 3 runs (12 atoms, 6×6×6 k-mesh, spin-polarised): from 74 s (bands at 15 k-points) to 2.1 min (bands at 240 k-points) on 16 vCPUs (Intel Xeon), summing to 5.0 min.", "r²SCAN+U single point with band energies (12 atoms, 4×4×4 k-mesh, bands at 16 k-points, spin-polarised): 2.2 min on 4 vCPUs (Intel Xeon).", "r²SCAN+U+SOC single point with band energies, 2 runs (12 atoms, 4×4×4 k-mesh): 3.4 min (bands at 16 k-points) and 7.6 min (with a search for the band edges over many further k-points) on 16 vCPUs (Intel Xeon).", "Together these used 18 vCPU-hours."]}}